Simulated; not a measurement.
{"formula": "Gd2W4O15", "space_group": "P2_1/c", "property": "surface energy and band edges", "of": {"face": "(0 0 1)", "terminations": ["O, with WO at 0.38 Å beneath it as cut", "O, with O at 0.08 Å and O at 0.23 Å beneath it as cut"]}, "method": {"name": "r²SCAN on a slab", "program": "dft"}, "notes": ["The cut parts a slightly buckled plane of atoms, and a face that ends in the whole plane can have very different values.", "The cut breaks 4.5 Gd–O (2.30 to 2.33 Å) and 3.0 W–O (1.81 to 1.88 Å) bonds per nm², for the two new faces together.", "The slab's two sides differ, so its energy and stress are their means, and any pair of numbers is in the order of the terminations.", "The slab is bare and stoichiometric. A learned potential (PET-OMat, with Tb for Gd) chose its cut.", "The values leave out spin–orbit coupling.", "The remaining notes are on the crystal's structure and ground state.", "In a wide-gap oxide of Ti, V, Nb, Ta, Mo or W, the gap in r²SCAN is typically 0 to 15% below the measured edge of absorption, by our tests.", "r²SCAN can choose the wrong magnetic order, or give one to a crystal that really has none."], "caution": "Some of these results are doubtful; see the notes after them.", "values": {"mean_surface_energy_J_per_m2": null, "ionisation_energy_eV": null, "electron_affinity_eV": null}, "structure": {"cell": {"a": 6.79, "b": 9.753, "c": 10.765, "beta": 105.64}, "sites": [["Gd", "4e", 0.2893, 0.0239, 0.7234], ["W", "4e", 0.1137, 0.0971, 0.1534], ["W", "4e", 0.4172, 0.7456, 0.9887], ["O", "2a", 0, 0, 0], ["O", "4e", 0.0567, 0.03, 0.2919], ["O", "4e", 0.1104, 0.2227, 0.6469], ["O", "4e", 0.2463, 0.6336, 0.3862], ["O", "4e", 0.2833, 0.6546, 0.0824], ["O", "4e", 0.3749, 0.0584, 0.1783], ["O", "4e", 0.3789, 0.1664, 0.9031], ["O", "4e", 0.4837, 0.1296, 0.6049]], "relaxed_in": "r²SCAN", "starting_structure": "a calculated one from the Materials Project", "slab": {"atoms": 84, "thickness_A": 20.7, "surface_cell": {"a": 6.79, "b": 9.75, "gamma": 90.0}}}, "ground_state": {"method": "r²SCAN", "program": "dft", "energy_above_hull_meV_per_atom": 24, "magnetic_order": "antiferromagnetic", "kind_of_order_is_decided_in_this_method": false}, "notes_on_the_results": {"notes": ["As cut, the slab has an electric field inside, from a polar cut or from charge that passes between its sides, and it wasn't relaxed. Another termination of this face needn't have one. Such a field tilts a slab's levels, and makes its energy depend on its thickness. So its figures are unreliable, and none is given as a value.", "The remaining notes are on the crystal's structure and ground state.", "The magnetic order is undecided, since the lowest states are too close to rank with confidence."], "on_the_method": {"known_error": "None applies, since it gives no value."}}, "run_times": {"this_property": ["The learned potential PET-OMat, first guess at the structure, which DFT may not use (42 atoms): 14 s on 4 vCPUs (AMD EPYC).", "The learned potential PET-OMat, screening and relaxations of candidate slabs, 4 runs: from 3.2 min (at most 96 atoms, 1 face) to 17 min (at most 200 atoms, 7 faces) on 16 vCPUs, summing to 40 min.", "r²SCAN relaxation in a fixed cell (84 atoms, 6 k-points, spin-polarised, cell with vacuum, 8 steps): 9 s on one H100 GPU.", "r²SCAN relaxation in a fixed cell, 5 runs (6 k-points, spin-polarised, cell with vacuum): from 1.8 min (42 atoms, 7 steps) to 12 min (126 atoms, 7 steps) on 16 vCPUs, summing to 28 min.", "r²SCAN single point, 4 runs (spin-polarised): from 64 s (42 atoms, 18 k-points) to 4.0 min (84 atoms, 6 k-points, cell with vacuum) on 4 vCPUs, summing to 9.8 min.", "r²SCAN single point, 2 runs (spin-polarised, cell with vacuum): 7 s (126 atoms, 6 k-points) and 10 s (84 atoms, 9 k-points) on one H100 GPU.", "r²SCAN single point, 9 runs (spin-polarised): from 37 s (84 atoms, 4 k-points, cell with vacuum) to 16 min (84 atoms, 48 k-points, cell with vacuum) on 16 vCPUs, summing to 38 min.", "r²SCAN single point with band energies, 3 runs (bands at 17 k-points, spin-polarised, cell with vacuum): from 4.4 min (84 atoms, 9 k-points) to 23 min (126 atoms, 6 k-points) on 16 vCPUs, summing to 34 min.", "r²SCAN single point with band energies (42 atoms, 12 k-points, bands at 1 k-point, spin-polarised): 2.6 min on 4 vCPUs (AMD EPYC 7R32).", "HSE06 single point with band energies (42 atoms, 12 k-points, bands at 2 k-points, spin-polarised): 2.0 min on 32 vCPUs (Intel Xeon).", "HSE06 single point, 3 runs (spin-polarised, cell with vacuum): from 3.0 min (42 atoms, 4 k-points) to 5.8 min (84 atoms, 2 k-points) on 16 vCPUs, summing to 14 min.", "Together these used 43 vCPU-hours and 26 s of an H100.", "These runs were for 4 cuts of its faces together."]}}